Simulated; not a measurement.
{"fragment": "RhF2", "formula": "RhF2", "covered_by": "Al(CH3)*, 6 in the cell, or 5.9 a nm²", "face": "RhAl(110)", "about": "Part of a network of reactions for the thermal atomic layer deposition of RhAl on itself. The slab was cut from the crystal at rev-vdW-DF2's lattice (a = 2.990 Å), and is 6.4 Å thick, with its lowest 50% of atoms held and Al and Rh outermost. In rev-vdW-DF2 it had the lowest surface energy of 8 endings of 5 low-index faces that aren't polar, each in its smallest cell, at chemical potentials midway between those of the film's equilibria with its two neighbouring solids. In rev-vdW-DF2's tests of this slab with Cl, CO and an adatom, a finer k-mesh than the energies' moved an energy of adsorption by up to 0.04 eV (2.3%), a wider cell (where the site was the same) by 0.009 eV (0.5%), and more held layers by 0.06 eV (3.7%), where the percentages are of those energies' mean size.", "method": "Plane-wave PAW DFT in our DFT code. rev-vdW-DF2 made the structures and vibrations, from starts that learned potentials proposed, and r²SCAN+rVV10, optB88-vdW and RPBE are single points on those structures. optB88-vdW is close kin to rev-vdW-DF2, so their agreement shows little. RPBE has no dispersion, so it binds large fragments too weakly, to the slab and to each other. A star marks what is adsorbed. Energies are electronic, with no zero-point energy unless they say so. PET-MAD ran with D3 dispersion. The slab is Al32Rh32, with its lowest 32 atoms held, in a cell of 1.01 nm² by 25 Å, with a dipole correction. Its k-mesh is 2×2 shifted for structures and 3×3 for energies, which are extrapolated from a Gaussian smearing of 0.2 eV. Each energy had a search for lower electronic states. rev-vdW-DF2's also tested for a magnet, and the other methods have spin only where it found one. In a bond or a structure the slab's atoms are marked (s) and the layer's (l), and z is from the slab's highest atom under the layer alone. Atoms count as bonded within 1.22 times the sum of their covalent radii plus 0.1 Å, and hollows of different stacking aren't told apart. Wavenumbers are with the slab held still, so by the reduced mass the stretch of a bond to one of its atoms is too low, by up to about half where that atom is much the lighter. The layer is held still too, so the stretch of a heavy atom's bond to one of its light atoms can be several times too low. The layer's copies are spectators, and whatever the equation names is added to them. Every structure has that same count, which stay whole on the slab but are arranged anew, and its energy is taken against the layer alone, as its own search arranged it, which needn't be the lowest way. What is added can squeeze the spectators into the rest of a small cell, which can cost more than on a wide face at this coverage. Only a metal atom that is added, bare or in a complex, may bond to spectators, and not if one of its ligands is their like. Any other bond to one counts as another species, and so as another step. Whether such a layer would form, or last at a process's temperature, isn't tested here.", "the_layer_alone_in_rev-vdW-DF2": {"copies_by_their_bonds": {"Al to 2 Al and 2 Rh": 6}}, "known_errors": ["Against 9 binding energies of H, O and small molecules on Ru, Rh and Ir, derived from measurements, the mean absolute error was 0.33 eV (29% of the mean size) in rev-vdW-DF2, 0.49 (43%) in r²SCAN+rVV10, 0.33 (29%) in optB88-vdW and 0.29 (25%) in RPBE. In rev-vdW-DF2, all of them were too strong. RPBE's error is mostly that of NH₃ and two alkanes, which it binds too weakly or not at all. In rev-vdW-DF2, 7 differences between them of over 0.2 eV (0.61 on average) were 25% off, and 100% had the right sign. So rev-vdW-DF2 missed our pass mark (0.2 eV and 25%, with differences under 50% off and 85% right in sign). Trends between faces are barely tested. No measured case had a halogen, a precursor or a large ligand, or was on Mo or a compound.", "In all 26 whole reactions that were checked against tabulated enthalpies (of metal halides, carbonyls and RuO₄), all four methods put the way from the gaseous precursor to the film too far uphill, by a mean 1.6 to 1.9 eV a molecule (47% to 57% of the mean size). Their spread doesn't show this error, and how it's shared among the steps is unknown.", "That check is of clean faces. Among spectators only two values were checked, water's binding among O on Ru and CO's barrier to burning among O on Rh (with 0.44 of a layer, against the measured 0.5), and the mean absolute error was 0.18 eV (20% of the mean size) in rev-vdW-DF2, 0.33 (37%) in r²SCAN+rVV10, 0.18 (21%) in optB88-vdW and 0.27 (30%) in RPBE. These are too few for a pass.", "A lower arrangement may exist. A fragment that is no step's reactant has seldom had such a start.", "Of 161 random states and tops on covered faces, a search twice as long from another seed found one lower by over 0.1 eV for 29 (18%), by 1.12 eV at most, and only a higher one for 25. It found one for 1 of the 2 that had none.", "In 14 random cases with no spin in the narrower cells, VASP's r²SCAN+rVV10 gave the saddles' heights over their two ends within 0.008 eV of this program's on average (1.0% of their mean size), and 0.04 eV at worst."], "search": "The learned potential PET-MAD relaxed 72 starts, and then 32 changes to the lowest. One more had DFT's state on the clean face, held while the spectators settled. Some were set aside, as it bonded to a spectator (62 starts); a spectator broke up (5 starts). Another learned potential relaxed the lowest again. DFT relaxed 6 of the proposed structures.", "reaction": "Rh(solid) + 2 HF(g) → RhF2* + H2(g)", "its_energy_eV": {"covered": {"rev-vdW-DF2": 0.32, "r²SCAN+rVV10": 0.15, "optB88-vdW": -0.01, "RPBE": 1.01, "range": "1.02 eV, 274% of their mean size (0.33 eV without RPBE)", "signs": "too near zero to tell"}, "clean": {"rev-vdW-DF2": -0.24, "r²SCAN+rVV10": -0.38, "optB88-vdW": -0.55, "RPBE": 0.06}}, "rise_from_the_clean_face_eV": {"rev-vdW-DF2": 0.56, "r²SCAN+rVV10": 0.54, "optB88-vdW": 0.55, "RPBE": 0.95, "range": "0.41 eV, 63% of their mean size (0.02 eV without RPBE)", "signs": "agree"}, "in_rev-vdW-DF2": {"bonded": "Rh to 2 Al and 2 Rh; F to 1 Al (×2); Rh to a spectator's Al (×2)", "bonded_on_the_clean_face": "Rh to 2 Al and 2 Rh; F to 1 Al (×2)", "bonds_to_the_slab_Å": {"Rh1–Rh(s)": [2.8, 2.81], "Rh1–Al(s)": [2.88, 2.91], "F2–Al(s)": [1.83], "F3–Al(s)": [1.82]}, "own_bonds_Å": {"Rh1–F2": 2.07, "Rh1–F3": 2.06}, "bader_charge_e": -1.48, "bader_charges_e": {"Rh1": 0.15, "F2": -0.82, "F3": -0.81}, "work_function_eV": {"the_layer_alone": 3.98, "with_it": 4.21}, "to_the_nearest_spectators_Å": ["Rh1–Al(l) 2.70", "Rh1–Al(l) 2.74", "F2–Al(l) 3.31"], "structure_Å": "Rh1 0.00 0.00 2.22; F2 1.72 -1.15 2.19; F3 -1.70 1.17 2.20; Al(s) 1.81 -1.24 0.36; Al(s) -1.83 1.31 0.38; Rh(s) 0.79 1.19 -0.19; Rh(s) -0.86 -1.14 -0.19; Al(l) -1.32 -2.34 1.91; Al(l) 1.52 2.25 1.83; Al(l) 1.85 -4.45 1.86"}, "run_times": ["a search for a fragment's layers with the learned potential PET-MAD (124 atoms): 4,062 s on 16 vCPUs (AMD EPYC).", "anneals by molecular dynamics, and relaxations with a learned potential, and not DFT (94 atoms): 53 s on one shared H100.", "relaxations with a learned potential, and not DFT, 2 runs (94 to 97 atoms): 2 s each on one shared H100.", "rev-vdW-DF2 relaxation of a slab in our DFT code, 11 runs (94 to 97 atoms): 95 to 704 s each on 16 vCPUs (AMD EPYC, Intel Xeon).", "rev-vdW-DF2 single point on a slab in our DFT code, with a search for lower electronic states, 3 runs (94 to 97 atoms): 23 to 240 s each on 16 vCPUs (AMD EPYC).", "a search for a fragment's poses with the learned potential PET-MAD (67 atoms): 298 s on 16 vCPUs (AMD EPYC).", "a search for a fragment's poses among spectators with the learned potential PET-MAD (97 atoms): 688 s on 16 vCPUs (AMD EPYC).", "a search for spectators' places around a held fragment with the learned potential PET-MAD (97 atoms): 190 s on 16 vCPUs (AMD EPYC).", "r²SCAN+rVV10 single point on a slab in our DFT code, with a search for lower electronic states, 2 runs (94 to 97 atoms): 149 to 151 s each on 16 vCPUs (AMD EPYC, Intel Xeon).", "optB88-vdW single point on a slab in our DFT code, with a search for lower electronic states, 2 runs (94 to 97 atoms): 48 to 49 s each on 16 vCPUs (AMD EPYC).", "RPBE single point on a slab in our DFT code, with a search for lower electronic states, 2 runs (94 to 97 atoms): 28 to 44 s each on 16 vCPUs (AMD EPYC).", "rev-vdW-DF2 force constants of an adsorbate by finite differences in our DFT code (97 atoms): 170 s on 16 vCPUs (AMD EPYC)."]}